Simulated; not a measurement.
{"formula": "NiIr4", "space_group": "R-3m", "property": "orbital make-up of the electronic states", "method": {"name": "r²SCAN, with Löwdin's projections of the states", "program": "our DFT code", "known_error": "In our tests on 61 crystals, our DFT code and VASP agreed within 0.05 eV on a centre and 1 point on a share nine times in ten, but another choice of orbitals often changes a share by 10 to 60% of itself, and typically moves a centre by 0.1 eV, or by 0.3 for an early metal's d and 0.7 for a metal's p."}, "notes": ["Our DFT code projects the states on free atoms' orbitals, made orthogonal by Löwdin's method, and our own script averages over energy, so counts and shares are approximate.", "A shell's centre is the mean energy of the middle 80% of its filled states, over all its element's atoms, and its marks are the means around their 10% and 90% points. Its count includes its share of the bonds, so a formally empty shell has one too.", "Energies are from the Fermi level, and states are counted down to −12 eV. A shell may have gaps between its marks, so its centre is a mean and needn't be a level. Weight in a distant band can pull a mark far out, and the centre too.", "Densities of states are of both spins, and are converged to about 5%, except beside narrow peaks and in dips. Those at the Fermi level are averaged over about 0.1 eV, so beside a steep edge they take in its tail.", "The rest of the states lies in shells that aren't named, such as most elements' outer s, or in no orbital, as between the atoms. Most metals' empty p shells aren't projected on, so their neighbours' counts and shares take in part of that weight.", "These states are calculated without spin–orbit coupling, which would split Ir 5d.", "The remaining notes are on the crystal's structure and ground state.", "Another structure of this formula, one from Alexandria in space group I4/m, lies 12 meV per atom below the crystal.", "r²SCAN can give a metal moments that are too large, or that the real one lacks, and can choose the wrong order."], "caution": "The crystal's structure or ground state is in some doubt; see the notes after the results.", "structure": {"cell": {"a": 2.699, "c": 32.373}, "sites": [["Ni", "3a", 0, 0, 0], ["Ir", "6c", 0, 0, 0.201], ["Ir", "6c", 0, 0, 0.3969]], "relaxed_in": "r²SCAN", "starting_structure": "a calculated one from the Alexandria database"}, "values": {"filled_shells": {"Ni 3d": {"electrons_per_atom": 8.7, "centre_eV": -2.08, "lower_mark_eV": -4.2, "upper_mark_eV": -0.6}, "Ir 5d": {"electrons_per_atom": 7.9, "centre_eV": -3.94, "lower_mark_eV": -6.9, "upper_mark_eV": -0.9}}, "states_at_the_fermi_level_per_eV_per_atom": 1.03, "mean_states_per_eV_per_atom_in_ranges_from_the_fermi_level": {"−1.5 to 0 eV": 1.15, "−0.3 to 0 eV": 1.01, "0 to 0.3 eV": 1.0, "0 to 1.5 eV": 0.96}, "shares_at_the_fermi_level_percent": {"Ir 5d": 69, "Ni 3d": 26, "the rest": 5}, "states_at_the_fermi_level_per_eV_per_atom_of_its_element": {"Ni 3d": 1.33, "Ir 5d": 0.89}}, "ground_state": {"method": "r²SCAN", "program": "our DFT code", "energy_above_hull_meV_per_atom": 28, "magnetic_order": "ferromagnetic", "kind_of_order_is_decided_in_this_method": false}, "notes_on_the_results": {"notes": ["Within 1.5 eV of the Fermi level the density of states, per eV and atom and averaged over about 0.1 eV, is highest (1.46) at the lower end of that range. Within 1.5 eV of the Fermi level it is lowest (0.37) at the upper end of that range.", "The remaining notes are on the crystal's structure and ground state.", "The magnetic order is undecided, since the lowest states are too close to rank with confidence."]}, "run_times": {"this_property": ["Our DFT code, r²SCAN single point with density of states (5 atoms, 15×15×15 k-mesh, 28×28×28 k-mesh for the density of states, spin-polarised): 85 s on 16 vCPUs (AMD EPYC)."]}}